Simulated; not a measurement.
{"formula": "Sc5AgAl4", "space_group": "P4/mmm", "property": "electric field gradients and quadrupole couplings", "method": {"name": "r²SCAN", "program": "dft", "known_error": "In our tests on 74 crystals, 83 quadrupole couplings of various elements lay typically 10% from the measured ones, and within 25% four times in five, though small ones can be far off."}, "notes": ["The gradients are for atoms at rest. Vzz is the tensor's principal value of largest size. A coupling is the size of eQVzz/h, for the isotope's tabulated quadrupole moment Q (Stone, IAEA, INDC(NDS)-0833, 2021). A site's number counts its element's sites in the structure's order."], "caution": "Some of these results are doubtful; see the notes after them.", "structure": {"cell": {"a": 3.373, "c": 17.031}, "sites": [["Sc", "1a", 0, 0, 0], ["Sc", "2g", 0, 0, 0.1973], ["Sc", "2g", 0, 0, 0.398], ["Ag", "1d", 0.5, 0.5, 0.5], ["Al", "2h", 0.5, 0.5, 0.0984], ["Al", "2h", 0.5, 0.5, 0.2973]], "relaxed_in": "r²SCAN", "starting_structure": "a calculated one from the Alexandria database"}, "values": {"sites": {"Sc1": {"Vzz_1e21_V_per_m2": 0.11, "asymmetry": 0.0, "isotope": "45Sc", "quadrupole_coupling_size_MHz": 0.576, "highest_NQR_line_MHz": 0.123}, "Sc2": {"Vzz_1e21_V_per_m2": -0.09, "asymmetry": 0.0, "isotope": "45Sc", "quadrupole_coupling_size_MHz": 0.501, "highest_NQR_line_MHz": 0.107}, "Sc3": {"Vzz_1e21_V_per_m2": -0.23, "asymmetry": 0.0, "isotope": "45Sc", "quadrupole_coupling_size_MHz": 1.2, "highest_NQR_line_MHz": 0.258}, "Ag": {"Vzz_1e21_V_per_m2": -1.18, "asymmetry": 0.0}, "Al1": {"Vzz_1e21_V_per_m2": 0.05, "asymmetry": 0.0, "Vzz_axis": "along c", "isotope": "27Al", "quadrupole_coupling_size_MHz": 0.173, "highest_NQR_line_MHz": 0.052}, "Al2": {"Vzz_1e21_V_per_m2": -0.49, "asymmetry": 0.0, "Vzz_axis": "along c", "isotope": "27Al", "quadrupole_coupling_size_MHz": 1.73, "highest_NQR_line_MHz": 0.518}}}, "ground_state": {"method": "r²SCAN", "program": "dft", "energy_above_hull_meV_per_atom": 9, "magnetic_order": "none"}, "notes_on_the_results": {"notes": ["By Löwdin's projections, Al1's p orbital along the axis of Vzz holds 0.83 electrons, and the two across it 0.83 each on average; Al2's p orbital along the axis of Vzz holds 0.93 electrons, and the two across it 0.84 each on average. These counts move charge from anions to cations, so they compare only between sites with like neighbours, and to about 0.03 electron. In our tests an imbalance of under 0.2 electron followed the gradient poorly.", "At Sc1, Sc2, Sc3 and Ag, a coarser mesh of k-points may change the gradient by up to a quarter, or by 0.04 × 10²¹ V/m² where it is small."]}, "run_times": {"this_property": ["r²SCAN single point with electric field gradients, 2 runs (10 atoms): 7 s (1,014 k-points) and 14 s (2,028 k-points) on 16 vCPUs (AMD EPYC).", "r²SCAN single point (10 atoms, 484 k-points): 18 s on 4 vCPUs (AMD EPYC).", "Together these used 6.8 vCPU-minutes."]}}